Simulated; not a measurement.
{"formula": "RbGa(SeO4)2", "space_group": "C2/m", "property": "effective masses", "method": {"name": "r²SCAN without spin–orbit coupling or phonons, as the bare bands' conductivity masses, averaged over each edge's carriers at 300 K", "program": "The DFT code and BoltzTraP2 26.3.1", "known_error": "We have no test on bands as narrow as its holes', whose masses depend strongly on the functional, and whose real carriers often hop as small polarons, while in our tests the electrons' masses of 12 semiconductors were 8% off HSE06's."}, "notes": ["A carrier's mass is the harmonic mean over directions.", "The distance to the next band is the least at one k-point, among the states within 0.1 eV of the edge.", "Coordinates of k are in the reciprocal axes of the conventional cell.", "The remaining notes are on the crystal's structure and ground state.", "The gap in r²SCAN is typically 20 to 30% too narrow, by our tests."], "values": {"electron_mass_mₑ": 0.58, "electron_masses_by_direction_mₑ": {"along b": 0.41, "at 5° from a": 0.64, "at 5° from the normal to the ab plane": 0.85}, "electron_density_of_states_mass_mₑ": 0.59, "effective_density_of_conduction_states_at_300_K_per_cm3": 1.1e+19, "conduction_bottom_at": "Γ", "distance_to_the_next_conduction_band_eV": 1.4, "hole_mass_mₑ": 3.5, "hole_masses_by_direction_mₑ": {"along b": 1.6, "at 6° from [10−1]": 5.8, "at 6° from [101]": 18}, "hole_density_of_states_mass_mₑ": 4.5, "effective_density_of_valence_states_at_300_K_per_cm3": 2.4e+20, "valence_top_at": "zone-boundary point k = (1, 0, 0)", "distance_to_the_next_valence_band_eV": 0.09}, "structure": {"cell": {"a": 8.272, "b": 5.376, "c": 8.318, "beta": 96.36}, "sites": [["Rb", "2a", 0, 0, 0], ["Ga", "2c", 0, 0, 0.5], ["Se", "4i", 0.377, 0, 0.6885], ["O", "4i", 0.2358, 0, 0.5324], ["O", "4i", 0.3159, 0, 0.866], ["O", "8j", -0.0054, 0.252, 0.6731]], "relaxed_in": "r²SCAN", "starting_structure": "a calculated one from the Open Quantum Materials Database"}, "ground_state": {"method": "r²SCAN", "program": "dft", "energy_above_hull_meV_per_atom": 0, "magnetic_order": "none"}, "run_times": {"this_property": ["r²SCAN single point with band energies (12 atoms, 50 k-points, bands at 82 k-points): 12 s on 4 vCPUs (Intel Xeon).", "r²SCAN single point with band energies, 4 runs (12 atoms, 50 k-points): from 5 s to 14 s (both of those: bands at 320 k-points) on 16 vCPUs, summing to 40 s.", "BoltzTraP2, band interpolation and Boltzmann transport (12 atoms, 4 bands, 580 irreducible k-points): 7 s on 4 vCPUs (Intel Xeon).", "Together these used 12 vCPU-minutes."]}}